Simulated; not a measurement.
{"title": "Dissociative adsorption, on bare amorphous InGaZnO₄: Ti(NMe₂)₄ dissociates at its bond to NMe₂", "sort": "dissociative adsorption", "process": "Steps of this sort occur in chemical vapour and atomic layer deposition. These molecules and this surface are one of many combinations that were calculated for comparison, and need not be a working process.", "equation": "Ti(NMe₂)₄ → Ti(NMe₂)₃* + NMe₂*", "notation": "A star marks what is bound to the surface. NMe₂ is dimethylamido.", "surface": "bare amorphous InGaZnO₄", "molecules": ["Ti(NMe₂)₄, tetrakis(dimethylamido)titanium (TDMAT)"], "series": [{"series": "on several surfaces: Ti(NMe₂)₄ dissociates at its bond to NMe₂", "what_changes": "the surface", "here": "bare amorphous InGaZnO₄"}, {"series": "on bare amorphous InGaZnO₄: M(NMe₂)₄ dissociates at its bond to NMe₂", "what_changes": "the central atom M", "here": "Ti"}, {"series": "on bare amorphous InGaZnO₄: TiL₄ dissociates at its bond to L", "what_changes": "the ligand L", "here": "NMe₂"}], "method": {"slab": "The slab was cut from a glass that the learned potential PET-MAD-S 1.6 quenched from the melt, and that r²SCAN+rVV10 relaxed to zero stress. Its lower part is held, and carries three split water molecules. That potential placed the water, and annealed the slab, and r²SCAN+rVV10 then chose among several forms. This is one patch of 1.2 nm² of one glass, whose sites differ from each other and from other patches'. For this record DFT relaxed all but the 49 held atoms of the slab's 93 (Ga₁₂In₁₂Zn₁₂H₆O₅₁), in a periodic cell of 10.83 by 10.76 Å at 88° (1.16 nm²) that is 32.5 Å high. Any DFT that went into making the slab beforehand, as for its lattice constants, was done in our DFT code, another plane-wave PAW code.", "dft": "Plane-wave PAW DFT in VASP 6.6.1, with a cutoff of 500 eV, the Γ point alone, Gaussian smearing of 0.01 eV and a dipole correction. Each gas is one molecule in a box, at the same cutoff. The PAW datasets are VASP's C_GW_new, Ga_d, H_GW, In_d, N_GW_new, O_GW_new, Ti_sv_GW and Zn_GW, whose projectors are applied in real space on slabs. Structures were converged on r²SCAN+rVV10's own forces, to 0.03 eV/Å unless a doubt says otherwise, by our optimiser, in which a learned potential only chooses the next point. Each energy is then a single point from a fresh start, with its total moment held at a whole number. Where a closed shell on a slab had orbitals that polarise easily, or a narrow gap, a start with opposed moments was tried too, and a triplet if that won, if the gap was narrow or, in r²SCAN+rVV10, if one atom had filled and empty levels close together. A molecule with a small gap was tried at other total moments. Other methods began from r²SCAN+rVV10's moments, and on a slab kept an open shell's total. The lowest state is given, and that search can miss a lower one. The values in HSE06-D3(BJ), rev-vdW-DF2 and RPBE are such single points on r²SCAN+rVV10's structures, and not those methods' own minima or saddles. RPBE has no dispersion term, so can put a state that dispersion binds, as it does a large adsorbed molecule, far too high. Short launches in RPBE start each run, seed its spins, and print the charges of r²SCAN+rVV10's orbitals, which they then hold still. Their energies and forces, of which VASP can warn, aren't used.", "search": "Paths were searched with the potential PET-MAD (PET-MAD-S 1.6, learned from r²SCAN without spin), with D3(BJ) added. From 16 choices of reacting atoms it relaxed 201 poses with the bonds half made, tried to climb from 38 of them to saddles, and drove the bonds from 20 other starts, and found 15 paths, repeats included. The choices were of these sorts: with the molecule's Ti brought to an O atom bonded to two Ga, and its N to a Zn atom bonded to three O; with the molecule's Ti brought to an O atom bonded to one Ga and one In, and its N to an In atom bonded to four O, across the bond between those; with the molecule's Ti brought to an O atom bonded to one Ga and one In, and its N to a Ga atom bonded to four O; with the molecule's Ti brought to an O atom bonded to two Ga, and its N to a Ga atom bonded to four O, across the bond between those; with the molecule's Ti brought to an O atom bonded to two Ga and one Zn, and its N to a Zn atom bonded to three O, across the bond between those; with the molecule's Ti brought to an O atom bonded to three Zn, and its N to a Zn atom bonded to three O, across the bond between those; with the molecule's Ti brought to an O atom bonded to one Ga and one In, and its N to a Ga atom bonded to four O, across the bond between those; with the molecule's Ti brought to an O atom bonded to one Ga, one In and one Zn, and its N to a Zn atom bonded to three O, across the bond between those. A second learned potential made 187 further searches for saddles and relaxed 200 poses of the adsorbed gas. A path, or another reaction altogether, may exist."}, "known_errors": ["This sort of step missed our check against measurements. Against 2 measured activation energies of water's and methanol's sticking on Si(001), with zero-point terms added, r²SCAN+rVV10 was off by 0.45 eV on average (123% of their mean size), and too low in each. On the same structures the error was 0.27 eV (74%) in HSE06-D3(BJ), 0.33 eV (92%) in rev-vdW-DF2, 0.15 eV (40%) in RPBE. An apparent activation energy of sticking is only a rough measure of the saddle's energy from the gas. No precursor was checked. These checks, and any counts of repeated searches, are from calculations in our DFT code, another code. On our DFT code's structures for 81 cases, VASP's barriers and energies differed from that code's by a mean 0.016 eV in r²SCAN+rVV10 (1.4% of their mean size), by 0.009 eV or less in HSE06-D3(BJ) and RPBE (under 1%), and by 0.031 eV in rev-vdW-DF2 (3%). In the 38 quickest of 64 cases that were repeated whole, r²SCAN+rVV10's values differed by a median 0.013 eV (1%). But three of those searches ended with another path or site, and had values up to fourfold, or 1.5 eV, apart.", "In 97 random steps of this kind, searched with one potential, a second search with twice the tries found a path more than 0.1 eV lower, or one with no barrier, in 16, where barriers averaged 0.9 eV. Three slower ones hadn't ended, and neither search can find a mechanism that wasn't among its routes.", "In our DFT code, a finer k-mesh moved barriers and reaction energies by under 0.01 eV on average (under 1%), and by 0.17 eV at most.", "Energies are electronic ones, extrapolated to no smearing, with no zero-point, thermal or entropy terms and no spin–orbit coupling. They hold for this slab and coverage, and the slab's size wasn't varied for this case."], "doubts": ["Some of these results are doubtful; see the notes after them."], "reacting_bonds": {"where_the_product's_search_began": "with the molecule's Ti brought to an O atom bonded to two Ga, and its N to a Ga atom bonded to four O, across the bond between those", "bonds_to_form": ["Ti94–O66", "N96–Ga81"], "bonds_to_break": ["Ti94–N96"], "bonds_free_to_break_or_stay": ["O66–Ga81"]}, "outcome": "No path for this step was found, so the barrier is unknown. One search ended thus: “The search hadn't ended after 75 DFT calculations.” The surface after the step is the product that the potential put first, relaxed by DFT. The lowest product found is another.", "values": [{"quantity": "barrier", "definition": "No path was found.", "eV": null}, {"quantity": "adsorption energy", "definition": "The energy of the adsorbed complex less that of the reactants apart. It's negative where the gas binds, before it reacts. Places near the reacting sites were searched, and DFT also began from the lowest pose of a separate search over the whole face.", "eV": {"r²SCAN+rVV10": -3.55, "HSE06-D3(BJ)": -3.4, "rev-vdW-DF2": -2.95, "RPBE": -0.31}, "agreement": "The slab's 3 methods with dispersion agree on the sign, and span 0.60 eV, or 17% of r²SCAN+rVV10's value. RPBE, without dispersion, has the same sign as r²SCAN+rVV10."}, {"quantity": "reaction energy", "definition": "The energy of the surface after the step less that of the reactants apart. It's negative where the step releases energy.", "eV": {"r²SCAN+rVV10": -3.46, "HSE06-D3(BJ)": -3.47, "rev-vdW-DF2": -2.84, "RPBE": -0.44}, "agreement": "The slab's 3 methods with dispersion agree on the sign, and span 0.63 eV, or 18% of r²SCAN+rVV10's value. RPBE, without dispersion, has the same sign as r²SCAN+rVV10."}, {"quantity": "reaction energy to the lowest product found", "definition": "The same equation's energy, to the lowest product of a separate search over sites and conformers, which a learned potential proposed and DFT relaxed. No path to that product was calculated. This case's series take this value. Its route or site, before it relaxed: with the molecule's Ti brought to an O atom bonded to one Ga and one In, and its N to a Ga atom bonded to four O, across the bond between those. In it Ga65 is bonded to O53, O54, O77 and N96; O76 is bonded to Ti94 and In63; Ti94 is bonded to O76, N105, N123 and N114; N96 is bonded to C95, C97, Ga65 and In63.", "eV": {"r²SCAN+rVV10": -4.36, "HSE06-D3(BJ)": -4.27, "rev-vdW-DF2": -3.8, "RPBE": -1.43}, "agreement": "The slab's 3 methods with dispersion agree on the sign, and span 0.56 eV, or 13% of r²SCAN+rVV10's value. RPBE, without dispersion, has the same sign as r²SCAN+rVV10."}], "notes": ["HSE06-D3(BJ)'s exact exchange is on VASP's coarser grid (PRECFOCK = Fast). "], "states": {"about": "All of these are r²SCAN+rVV10's, unless a key names another method. An atom's number is its place in the cell, and a bonded neighbour is any atom within about 1.3 times the sum of the covalent radii, which at a saddle can be a mere contact. Energies count from the surface before the step, with any arriving gas far away. A slab's gap and edges are those of the whole thin slab at its k-points, surface states and underside included, so they aren't the material's own. Where a molecule has no bound empty level, its LUMO is a state of its box. The dipole is the whole cell's, and is positive where its positive end is on top. Bader's charges are from VASP's smooth valence density, in basins that critic2 found, and in tests lay up to 0.23 e from those of our DFT code (about 6% of Si's, and 10% of H's). ", "in_order": [{"state": "the surface before the step", "is": "a minimum", "lengths_Å": {"O66–Ga81": 1.82}, "bonded_neighbours_Å": {"O66": "Ga81 1.82, Ga83 1.83", "Ga81": "O66 1.82, O67 1.87, O79 1.90, O69 1.90"}, "bader_charges_e": {"O66": -1.18, "Ga81": 1.88}, "gap_eV": {"r²SCAN+rVV10": 1.92, "HSE06-D3(BJ)": 2.99}, "band_edges_from_the_vacuum_eV": {"r²SCAN+rVV10": {"highest_filled": -7.24, "lowest_empty": -5.32}, "HSE06-D3(BJ)": {"highest_filled": -8.02, "lowest_empty": -5.04}}, "dipole_e_Å": -1.21}, {"state": "the arriving gas", "is": "a molecule of TiC₈H₂₄N₄", "lengths_Å": {"Ti94–N96": 1.91}, "bonded_neighbours_Å": {"Ti94": "N123 1.91, N96 1.91, N105 1.91, N114 1.91", "N96": "C97 1.44, C95 1.45, Ti94 1.91"}, "bader_charges_e": {"Ti94": 2.04, "N96": -1.26}, "homo_lumo_gap_eV": {"r²SCAN+rVV10": 3.45, "HSE06-D3(BJ)": 4.54}}, {"state": "the adsorbed complex", "is": "a minimum off the path, the lowest that was found with the gas whole and none of the step's bonds parted, which may lie at another site", "energy_eV": -3.55, "lengths_Å": {"Ti94–N96": 2.2, "Ti94–O66": 2.0, "N96–Ga83": 1.97}, "bonded_neighbours_Å": {"O66": "Ga81 1.84, Ga83 2.10, Ti94 2.00", "Ga83": "O71 1.86, O78 1.89, O67 1.97, O66 2.10, N96 1.97", "Ti94": "N114 1.89, N105 1.93, N123 2.12, N96 2.20, O66 2.00", "N96": "C97 1.46, C95 1.48, Ga83 1.97, Ti94 2.20"}, "bader_charges_e": {"O66": -1.28, "Ga83": 1.84, "Ti94": 2.1, "N96": -1.26, "sum over the atoms from the gas": 0.25}, "gap_eV": {"r²SCAN+rVV10": 1.16, "HSE06-D3(BJ)": 1.98}, "dipole_e_Å": -0.26, "other_bonds_since_the_reactants": "Zn62–N123 and Ga83–N96 formed"}, {"state": "the surface after the step", "is": "a minimum", "energy_eV": -3.46, "lengths_Å": {"Ti94–O66": 1.8, "N96–Ga81": 1.86, "Ti94–N96": 4.99, "O66–Ga81": 4.25}, "bonded_neighbours_Å": {"O66": "Ti94 1.80, Ga83 1.80", "Ga81": "O67 1.81, O79 1.91, O69 1.92, N96 1.86", "Ti94": "O66 1.80, O61 2.17, N123 1.93, N105 1.97, N114 2.14", "N96": "C95 1.45, C97 1.46, Ga81 1.86"}, "bader_charges_e": {"O66": -1.2, "Ga81": 1.84, "Ti94": 2.15, "N96": -1.26, "sum over the atoms from the gas": 0.16}, "gap_eV": {"r²SCAN+rVV10": 0.72, "HSE06-D3(BJ)": 1.56}, "band_edges_from_the_vacuum_eV": {"r²SCAN+rVV10": {"highest_filled": -4.87, "lowest_empty": -4.15}, "HSE06-D3(BJ)": {"highest_filled": -5.44, "lowest_empty": -3.87}}, "dipole_e_Å": -0.47, "other_bonds_since_the_reactants": "O61–Ti94 and Zn73–N114 formed, and Zn73–O80 parted"}]}, "structures": {"about": "Positions in Å of the reacting groups and the atoms that hold them, with the vacuum along +z. The slab is periodic in its plane, so two bonded atoms may be printed a cell apart. The minima and saddles are r²SCAN+rVV10's.", "the surface before the step": "O61 13.35 8.74 15.69; O66 7.39 7.85 17.02; O67 8.36 7.84 14.57; O69 10.44 6.85 16.52; Zn73 11.66 8.04 15.86; O79 8.85 4.95 15.85; Ga81 8.58 6.81 16.12; Ga83 7.02 8.88 15.55", "the surface after the step": "O61 2.76 8.85 15.80; O66 5.43 9.22 16.83; O67 7.93 7.87 15.04; O69 10.79 6.80 15.94; Zn73 1.56 7.51 16.51; O79 8.97 4.97 15.78; Ga81 8.89 6.84 16.18; Ga83 6.66 9.18 15.51; Ti94 3.84 9.15 17.67; C95 9.20 8.39 18.46; N96 8.45 7.26 17.94; C97 8.46 6.16 18.89; H98 8.75 8.77 19.39; H99 10.26 8.14 18.69; H100 9.21 9.22 17.74; H101 9.47 5.79 19.13; H102 7.88 5.31 18.50; H103 7.99 6.48 19.84; C104 1.27 10.59 18.11; N105 2.71 10.73 17.99; C106 3.19 11.90 18.70; H107 0.73 11.46 17.67; H108 0.91 9.69 17.59; H109 0.93 10.52 19.16; H110 4.21 12.14 18.42; H111 3.14 11.78 19.79; H112 2.55 12.79 18.50; C113 3.99 6.32 17.39; N114 2.93 7.23 17.88; C115 2.46 6.74 19.18; H116 4.29 6.59 16.37; H117 3.66 5.27 17.37; H118 4.88 6.39 18.03; H119 1.75 7.44 19.62; H120 1.97 5.77 19.07; H121 3.31 6.63 19.87; C122 5.82 8.54 19.81; N123 4.51 9.07 19.47; C124 3.75 9.33 20.67; H125 5.73 7.60 20.39; H126 6.41 8.34 18.92; H127 6.37 9.25 20.45; H128 2.74 9.68 20.43; H129 3.65 8.42 21.29; H130 4.24 10.09 21.30"}, "notes_on_the_results": {"doubts": ["Off the path, the search met a minimum at -3.71 eV in r²SCAN+rVV10, in which bonds have already changed (Ti94–N114 parted). So there may be an easier way, and no value counts from it."]}, "run_times": ["search for the step's paths with the learned potential PET-MAD and D3(BJ) (130 atoms): 10,242 s on 16 vCPUs (AMD EPYC).", "first guesses at the step's saddles with the learned potential PET-MAD and D3(BJ) (130 atoms): 614 s on 16 vCPUs (AMD EPYC).", "searches for saddles and their ends with a learned potential, and not DFT, 3 runs (130 atoms): 34 to 699 s each on one shared H100.", "turning groups about their bonds, with no energies: 3 s on 4 vCPUs (AMD EPYC).", "relaxations with a learned potential, and not DFT, 2 runs (130 atoms): 49 to 72 s each on one shared H100.", "checks of the proposed structures with the learned potential PET-MAD and D3(BJ), 2 runs (130 atoms): 30 to 498 s each on 8 vCPUs (AMD EPYC).", "r²SCAN+rVV10 relaxation in VASP, with the learned potential PET-MAD choosing the steps, 8 runs (93 to 130 atoms): 1,306 to 2,909 s each on 32 vCPUs (AMD EPYC).", "r²SCAN+rVV10 single point in VASP, after a rough start in RPBE, 8 runs (93 to 130 atoms): 932 to 2,827 s each on 32 vCPUs (AMD EPYC, Intel Xeon).", "r²SCAN+rVV10 relaxation of a molecule in VASP, with the learned potential PET-MAD choosing the steps, 2 runs (37 atoms): 984 to 5,798 s each on 8 vCPUs (AMD EPYC).", "r²SCAN+rVV10 single point of a molecule in VASP, after a rough start in RPBE (37 atoms): 748 s on 8 vCPUs (AMD EPYC).", "r²SCAN+rVV10 search for saddles and their ends in VASP, with the learned potential PET-MAD choosing the steps (130 atoms): 86,721 s on 32 vCPUs (AMD EPYC).", "search for the lowest product with the learned potential PET-MAD and D3(BJ) (130 atoms): 499 s on 16 vCPUs (Intel Xeon).", "rev-vdW-DF2 single point in VASP, after a rough start in RPBE, 4 runs (93 to 130 atoms): 1,870 to 12,939 s each on 16 vCPUs (AMD EPYC).", "RPBE single point in VASP, after a rough start in RPBE, 4 runs (93 to 130 atoms): 840 to 1,590 s each on 16 vCPUs (AMD EPYC, Intel Xeon).", "HSE06-D3(BJ) single point in VASP, after a rough start in RPBE, 4 runs (93 to 130 atoms): 1,209 to 8,769 s each on 32 vCPUs (AMD EPYC).", "rev-vdW-DF2 single point of a molecule in VASP, after a rough start in RPBE (37 atoms): 2,376 s on 8 vCPUs (Intel Xeon).", "RPBE single point of a molecule in VASP, after a rough start in RPBE (37 atoms): 480 s on 8 vCPUs (Intel Xeon).", "HSE06-D3(BJ) single point of a molecule in VASP, after a rough start in RPBE (37 atoms): 142 s on 8 vCPUs (Intel Xeon).", "r²SCAN+rVV10 force constants by finite differences in VASP, 3 runs (93 to 130 atoms): 6,670 to 32,029 s each on 32 vCPUs (AMD EPYC).", "r²SCAN+rVV10 force constants by finite differences in VASP (37 atoms): 10,444 s on 8 vCPUs (AMD EPYC)."]}